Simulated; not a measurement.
{"formula": "Sr2Pd3Sb3", "space_group": "Immm", "property": "orbital make-up of the electronic states", "method": {"name": "r²SCAN+rVV10, with Löwdin's projections of the states", "program": "our DFT code", "known_error": "In our tests on 61 crystals, our DFT code and VASP agreed within 0.05 eV on a centre and 1 point on a share nine times in ten, but another choice of orbitals often changes a share by 10 to 60% of itself, and typically moves a centre by 0.1 eV, or by 0.3 for an early metal's d and 0.7 for a metal's p."}, "notes": ["Our DFT code projects the states on free atoms' orbitals, made orthogonal by Löwdin's method, and our own script averages over energy, so counts and shares are approximate.", "A shell's centre is the mean energy of the middle 80% of its filled states, over all its element's atoms, and its marks are the means around their 10% and 90% points. Its count includes its share of the bonds, so a formally empty shell has one too.", "Energies are from the Fermi level, and states are counted down to −12 eV, or −17 for Sb 5s and Sb 5p. A shell may have gaps between its marks, so its centre is a mean and needn't be a level. Weight in a distant band can pull a mark far out, and the centre too.", "Densities of states are of both spins, and are converged to about 5%, except beside narrow peaks and in dips. Those at the Fermi level are averaged over about 0.1 eV, so beside a steep edge they take in its tail.", "The rest of the states lies in shells that aren't named, such as most elements' outer s, or in no orbital, as between the atoms. Most metals' empty p shells aren't projected on, so their neighbours' counts and shares take in part of that weight.", "The empty d shell of Sr is projected on for the shares, and not for the counts.", "The d shell of Sr is wide enough to take in part of the neighbours' states, so its weight at the Fermi level can be too high.", "These states are calculated without spin–orbit coupling, which would split Sb 5p."], "structure": {"cell": {"a": 4.497, "b": 4.615, "c": 37.927}, "sites": [["Sr", "4i", 0, 0, 0.1767], ["Sr", "4j", 0.5, 0, 0.4305], ["Pd", "2a", 0, 0, 0], ["Pd", "2c", 0.5, 0.5, 0], ["Pd", "4j", 0.5, 0, 0.1088], ["Pd", "4j", 0.5, 0, 0.2484], ["Sb", "4i", 0, 0, 0.2857], ["Sb", "4i", 0, 0, 0.3614], ["Sb", "4j", 0.5, 0, 0.0402]], "relaxed_in": "r²SCAN+rVV10", "starting_structure": "a calculated one, made by putting other elements into a structure from the Materials Project or the Crystallography Open Database and relaxing it with the learned potential PET-OMat"}, "values": {"filled_shells": {"Pd 4d": {"electrons_per_atom": 9.5, "centre_eV": -3.01, "lower_mark_eV": -4.5, "upper_mark_eV": -1.5}, "Sb 5s": {"electrons_per_atom": 1.6, "centre_eV": -9.75, "lower_mark_eV": -11.1, "upper_mark_eV": -4.7}, "Sb 5p": {"electrons_per_atom": 3.9, "centre_eV": -3.11, "lower_mark_eV": -5.3, "upper_mark_eV": -0.7}}, "states_at_the_fermi_level_per_eV_per_atom": 0.28, "mean_states_per_eV_per_atom_in_ranges_from_the_fermi_level": {"−1.5 to 0 eV": 0.58, "−0.3 to 0 eV": 0.31, "0 to 0.3 eV": 0.24, "0 to 1.5 eV": 0.31}, "shares_at_the_fermi_level_percent": {"Sb 5p": 44, "Pd 4d": 28, "Sr 4d": 17, "Sb 5s": 3, "the rest": 7}, "states_at_the_fermi_level_per_eV_per_atom_of_its_element": {"Sr 4d": 0.19, "Pd 4d": 0.21, "Sb 5s": 0.025, "Sb 5p": 0.33}}, "ground_state": {"method": "r²SCAN+rVV10", "program": "our DFT code", "energy_above_hull_meV_per_atom": 7, "magnetic_order": "none"}, "notes_on_the_results": {"notes": ["Within 1.5 eV of the Fermi level the density of states, per eV and atom and averaged over about 0.1 eV, is highest (0.80) at −1.25 eV. Within 1.5 eV of the Fermi level it is lowest (0.22) at +0.50 eV."]}, "run_times": {"this_property": ["Our DFT code, r²SCAN+rVV10 single point with density of states, 2 runs (16 atoms, 8×8×8 k-mesh, 15×15×15 k-mesh for the density of states): 2.5 to 2.9 min each on 16 vCPUs (AMD EPYC).", "Of these, the runs added for the analysis of the shells (methods run: r²SCAN+rVV10) used 46 vCPU-minutes.", "Of these, the runs added for the analysis of the Fermi level (methods run: r²SCAN+rVV10) used 41 vCPU-minutes.", "A calculation may also rest on runs that weren't added for it."]}}